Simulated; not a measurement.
{"formula": "In3Al2F9", "space_group": "R-3c", "property": "relaxed structure and formation energy", "method": {"name": "r²SCAN", "program": "dft", "known_error": "On oxides and halides in our tests, it missed measured formation enthalpies by 0.07 eV per atom and volumes by 1% on average. Its competing phases and elements may have used any of our builds. Put on one zero, their energies agreed within 0.13 meV per atom in nine of ten, but about one magnetic run in fifty ended in another state."}, "notes": ["A learned potential took the relaxation's first steps, and DFT finished it. No distortion of lower symmetry was looked for, except any that an order of spins or orbitals brings, so the crystal may be unstable against one.", "The hull is built from a list of measured and predicted phases of these elements, in the same method. Most of those were relaxed by a learned potential and then loosely by DFT, which in a few left the potential's cell as it was.", "A label such as F1 counts that element's sites, in the structure's order.", "The formation energy is relative to tetragonal In, fcc Al and F₂ molecules.", "Our list of phases has no other structure of this formula, so none was compared.", "The gap of a halide in r²SCAN is typically 25 to 35% too narrow, by our tests."], "structure": {"cell": {"a": 10.413, "c": 14.195}, "sites": [["In", "18e", 0.3764, 0, 0.25], ["Al", "12c", 0, 0, 0.1564], ["F", "18e", 0.8693, 0, 0.25], ["F", "36f", 0.0105, 0.1516, 0.096]], "relaxed_in": "r²SCAN", "before_relaxation": {"source": "a calculated one from the Alexandria database", "space_group": "R-3c", "cell": {"a": 10.446, "c": 14.773}, "sites": [["In", "18e", 0.3627, 0, 0.25], ["Al", "12c", 0, 0, 0.1582], ["F", "18e", 0.8679, 0, 0.25], ["F", "36f", 0.0038, 0.1503, 0.1007]]}}, "values": {"formation_energy_eV_per_atom": -2.919, "energy_above_hull_meV_per_atom": 95, "cohesive_energy_eV_per_atom": 4.51, "band_gap_eV": 4.07, "gap_is_direct": false, "least_direct_gap_eV": 4.17, "density_g_per_cm3": 4.26, "volume_Å3_per_atom": 15.87, "magnetic_order": "none", "dimensions_of_bonding": 3, "is_polar": false, "nearest_neighbours_Å": {"Al–F": 1.75, "In–F": 2.57}, "neighbours": {"In": "8 F (2 at 2.57, 2 at 3.05 and 4 at 3.11 Å, the nearest two 80° apart) [2 more F at 3.24 Å]", "Al": "6 F (3 at 1.75 and 3 at 1.90 Å) [AlF₆ octahedron, angles 77 to 98°]", "F1": "2 Al at 1.90 Å (89° apart) and 2 In at 3.05 Å", "F2": "1 Al at 1.75 Å and 1 In at 2.57 Å (Al–F–In 104°)"}, "shortest_distances_of_other_pairs_Å": {"Al–Al": 2.66, "In–Al": 3.43}, "lowest_mixture_of_other_formulas": [{"formula": "AlF3", "space_group": "R-3c", "share_of_atoms": 0.571, "formation_energy_eV_per_atom": -3.87, "structure_is_from": "the Materials Project"}, {"formula": "InF2", "space_group": "C2/c", "share_of_atoms": 0.321, "formation_energy_eV_per_atom": -2.498, "structure_is_from": "Alexandria"}, {"formula": "In", "share_of_atoms": 0.107}], "energy_above_that_mixture_meV_per_atom": 95}, "notes_on_the_results": {"notes": ["Through its 8 F, In shares faces with 2 Al, edges with 4 In, and corners with 6 In and 4 Al. Through its 6 F, Al shares faces with 3 In and 1 Al, and corners with 6 In.", "No moments survive from a start with parallel spins.", "The band gap is indirect, from Γ to a point near k = (0, 0, 1). The least direct gap lies at a point near k = (0, 0, 0.86). Here k is in the reciprocal axes of the conventional cell."]}, "run_times": {"relaxation_and_ground_state": ["The learned potential PET-MAD, first guess at the structure, which DFT may not use (28 atoms): 19 s on 4 vCPUs (Intel Xeon).", "r²SCAN single point (28 atoms, 3×3×3 k-mesh, spin-polarised): 20 s on 4 vCPUs (AMD EPYC).", "r²SCAN relaxation, 2 runs (28 atoms): 8 s (108 k-points, 2 steps) and 12 s (3×3×3 k-mesh, 9 steps) on 16 vCPUs (AMD EPYC).", "r²SCAN single point with band energies, 2 runs (28 atoms, 3×3×3 k-mesh): 10 s (bands at 30 k-points) and 10 s (bands at 22 k-points) on 16 vCPUs (AMD EPYC).", "Together these used 13 vCPU-minutes."]}}